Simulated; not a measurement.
{"material": "amorphous Ga₀.₇Si₀.₃O₁.₆₅ on 4H-SiC", "family": "amorphous insulators on GaN and silicon carbide", "design": {"channel": "4H-SiC", "host": "Ga", "guest": "Si", "share": 0.3, "nitrogen": 0}, "what": "one periodic stack of amorphous Ga₀.₇Si₀.₃O₁.₆₅ and 4H-SiC(0001), with two interfaces", "formula": "Ga30C120H24O83Si133", "method": "Quenched from the melt with the learned potential PET-MAD, and partly relaxed in r²SCAN with the channel's inner planes held. The barriers use this stack's line-up, HSE06 edges for the channel, and dielectric-dependent PBE0 edges for the vibrating glass. The channel is two mirrored halves, whose backs are capped with hydrogen and face each other across a gap.", "check_against_measurements": {"summary": "Barriers for holes were compared with 18 photoemission values from three groups, mostly of simple oxides on GaN. A change of insulator within one group's values was 0.63 eV off, against 1.03 eV for predicting no change, but among the metal oxides alone it was hardly better than predicting no change. Barriers for electrons failed the same check (1.6 eV off, no better than no change), and oxynitrides, the interface's own dipole and the other properties are unchecked.", "properties": {"barrier for holes": {"bar": "missed, with an error in a change of 0.63 eV, where 0.5 was allowed and predicting no change gives 1.03", "least_change_taken_as_resolved": "0.65 eV"}}, "failed": {"barrier for electrons": "an error in a change of 1.63 eV, against a bar of 0.50 and 1.60 for predicting no change"}}, "known_limit": "Against 12 measured cases on GaN and SiC, ten of this method's conduction edges were within about 0.8 eV, as often high as low. MgO's was about 3 eV too low, and that of an oxide of Al and Ti 1.5 eV too high. So a change in the barrier for electrons between insulators was no better than predicting none.", "caveats": ["By our own rule, a cell is partly crystallised if its cations' strongest Bragg peak is over half a perfect crystal's. Glassy ones have 0.15 to 0.4 of it, and some lie between.", "The hybrid's gaps of these glasses can miss those of real films by about 2 eV either way. Silica's is 9.9 eV against a measured 8.9 (Afanas'ev and Stesmans, 2000), and MgO's barriers on GaN are 2.3 eV for holes and 0.1 for electrons, against a measured 1.2 and 2.8 (Supardan and colleagues, 2019)."], "quench_ps": 13.8, "partly_crystallised": false, "strongest_bragg_peak_of_the_cations": 0.24, "barriers_ev": {"electrons": -0.525, "holes": 3.419}, "r2scan_gap_at_one_k_point_ev": 1.614, "largest_force_left_ev_angstrom": 0.105, "structure_from_learned_potential": {"lattice_angstrom": [[9.228, 5.328, 0.0], [-9.228, 5.328, 0.0], [0.0, 0.0, 47.202]], "sites_fractional": [["Si", 0.0016, 0.5071, 0.5807], ["Si", 0.1673, 0.8374, 0.5796], ["Si", 0.0014, 0.0046, 0.5802], ["Si", 0.1671, 0.3338, 0.5803], ["Si", 0.3358, 0.6697, 0.5804], ["Si", 0.3283, 0.1676, 0.5789], ["Si", 0.5009, 0.502, 0.5798], ["Si", 0.6637, 0.8342, 0.5818], ["Si", 0.5004, 0.0119, 0.5822], ["Si", 0.6718, 0.3411, 0.5802], ["Si", 0.8368, 0.6711, 0.5787], ["Si", 0.8348, 0.1751, 0.5831], ["C", 0.1701, 0.6705, 0.5672], ["C", 0.3329, 0.0031, 0.567], ["C", 0.1645, 0.1693, 0.5653], ["C", 0.3345, 0.5019, 0.5672], ["C", 0.5007, 0.8406, 0.5684], ["C", 0.5, 0.3355, 0.5676], ["C", 0.6671, 0.6694, 0.5674], ["C", 0.8312, 0.0029, 0.5694], ["C", 0.6689, 0.1722, 0.5678], ["C", 0.8365, 0.5047, 0.5658], ["C", 0.0016, 0.8388, 0.5662], ["C", 0.002, 0.339, 0.5684], ["Si", 0.1673, 0.667, 0.5272], ["Si", 0.3333, 0.0001, 0.5271], ["Si", 0.166, 0.1669, 0.5265], ["Si", 0.3333, 0.4999, 0.5272], ["Si", 0.5003, 0.8353, 0.5279], ["Si", 0.5, 0.3339, 0.5272], ["Si", 0.6666, 0.6672, 0.5272], ["Si", 0.8325, 0.0005, 0.5282], ["Si", 0.6673, 0.1673, 0.5278], ["Si", 0.834, 0.5004, 0.5267], ["Si", 0.0005, 0.8346, 0.5268], ["Si", 1.0, 0.3342, 0.5278], ["C", 0.1667, 0.5, 0.514], ["C", 0.3333, 0.8333, 0.514], ["C", 0.1667, 1.0, 0.514], ["C", 0.3333, 0.3333, 0.514], ["C", 0.5, 0.6667, 0.514], ["C", 0.5, 0.1667, 0.514], ["C", 0.6667, 0.5, 0.514], ["C", 0.8333, 0.8333, 0.514], ["C", 0.6667, 1.0, 0.514], ["C", 0.8333, 0.3333, 0.514], ["C", 0.0, 0.6667, 0.514], ["C", 0.0, 0.1667, 0.514], ["Si", 0.1667, 0.5, 0.4739], ["Si", 0.3333, 0.8333, 0.4739], ["Si", 0.1667, 1.0, 0.4739], ["Si", 0.3333, 0.3333, 0.4739], ["Si", 0.5, 0.6667, 0.4739], ["Si", 0.5, 0.1667, 0.4739], ["Si", 0.6667, 0.5, 0.4739], ["Si", 0.8333, 0.8333, 0.4739], ["Si", 0.6667, 1.0, 0.4739], ["Si", 0.8333, 0.3333, 0.4739], ["Si", 0.0, 0.6667, 0.4739], ["Si", 0.0, 0.1667, 0.4739], ["C", 0.1667, 0.6667, 0.4605], ["C", 0.3333, 0.0, 0.4605], ["C", 0.1667, 0.1667, 0.4605], ["C", 0.3333, 0.5, 0.4605], ["C", 0.5, 0.8333, 0.4605], ["C", 0.5, 0.3333, 0.4605], ["C", 0.6667, 0.6667, 0.4605], ["C", 0.8333, 0.0, 0.4605], ["C", 0.6667, 0.1667, 0.4605], ["C", 0.8333, 0.5, 0.4605], ["C", 0.0, 0.8333, 0.4605], ["C", 0.0, 0.3333, 0.4605], ["Si", 0.1667, 0.6667, 0.4205], ["Si", 0.3333, 0.0, 0.4205], ["Si", 0.1667, 0.1667, 0.4205], ["Si", 0.3333, 0.5, 0.4205], ["Si", 0.5, 0.8333, 0.4205], ["Si", 0.5, 0.3333, 0.4205], ["Si", 0.6667, 0.6667, 0.4205], ["Si", 0.8333, 0.0, 0.4205], ["Si", 0.6667, 0.1667, 0.4205], ["Si", 0.8333, 0.5, 0.4205], ["Si", 0.0, 0.8333, 0.4205], ["Si", 0.0, 0.3333, 0.4205], ["C", 1.0, 0.5, 0.4073], ["C", 0.1667, 0.8333, 0.4073], ["C", 0.0, 0.0, 0.4073], ["C", 0.1667, 0.3333, 0.4073], ["C", 0.3333, 0.6667, 0.4073], ["C", 0.3333, 0.1667, 0.4073], ["C", 0.5, 0.5, 0.4073], ["C", 0.6667, 0.8333, 0.4073], ["C", 0.5, 1.0, 0.4073], ["C", 0.6667, 0.3333, 0.4073], ["C", 0.8333, 0.6667, 0.4073], ["C", 0.8333, 0.1667, 0.4073], ["Si", 1.0, 0.5, 0.3672], ["Si", 0.1667, 0.8333, 0.3672], ["Si", 0.0, 0.0, 0.3672], ["Si", 0.1667, 0.3333, 0.3672], ["Si", 0.3333, 0.6667, 0.3672], ["Si", 0.3333, 0.1667, 0.3672], ["Si", 0.5, 0.5, 0.3672], ["Si", 0.6667, 0.8333, 0.3672], ["Si", 0.5, 1.0, 0.3672], ["Si", 0.6667, 0.3333, 0.3672], ["Si", 0.8333, 0.6667, 0.3672], ["Si", 0.8333, 0.1667, 0.3672], ["C", 0.1667, 0.6667, 0.3538], ["C", 0.3333, 0.0, 0.3538], ["C", 0.1667, 0.1667, 0.3538], ["C", 0.3333, 0.5, 0.3538], ["C", 0.5, 0.8333, 0.3538], ["C", 0.5, 0.3333, 0.3538], ["C", 0.6667, 0.6667, 0.3538], ["C", 0.8333, 0.0, 0.3538], ["C", 0.6667, 0.1667, 0.3538], ["C", 0.8333, 0.5, 0.3538], ["C", 0.0, 0.8333, 0.3538], ["C", 0.0, 0.3333, 0.3538], ["H", 0.1667, 0.6667, 0.3312], ["H", 0.3333, 0.0, 0.3312], ["H", 0.1667, 0.1667, 0.3312], ["H", 0.3333, 0.5, 0.3312], ["H", 0.5, 0.8333, 0.3312], ["H", 0.5, 0.3333, 0.3312], ["H", 0.6667, 0.6667, 0.3312], ["H", 0.8333, 0.0, 0.3312], ["H", 0.6667, 0.1667, 0.3312], ["H", 0.8333, 0.5, 0.3312], ["H", 0.0, 0.8333, 0.3312], ["H", 0.0, 0.3333, 0.3312], ["Si", 0.9965, 0.5007, 0.9981], ["Si", 0.1704, 0.8337, 0.0009], ["Si", 0.0026, 0.0019, 0.0014], ["Si", 0.1613, 0.3296, 0.9985], ["Si", 0.3311, 0.6666, 0.0007], ["Si", 0.3314, 0.1673, 0.0001], ["Si", 0.4998, 0.503, 0.9983], ["Si", 0.6691, 0.8357, 0.0014], ["Si", 0.4997, 0.999, 0.0008], ["Si", 0.6604, 0.3285, 0.9975], ["Si", 0.8336, 0.6676, 0.9993], ["Si", 0.8298, 0.1605, 0.9995], ["C", 0.1645, 0.6645, 0.0137], ["C", 0.3343, 0.0007, 0.0138], ["C", 0.1662, 0.1678, 0.0138], ["C", 0.3306, 0.4983, 0.0121], ["C", 0.5001, 0.8327, 0.0138], ["C", 0.4992, 0.3359, 0.0125], ["C", 0.6676, 0.6676, 0.0128], ["C", 0.8347, 0.9997, 0.0145], ["C", 0.6661, 0.1657, 0.0129], ["C", 0.8288, 0.4982, 0.0117], ["C", 0.0012, 0.8329, 0.0131], ["C", 0.9955, 0.3323, 0.0118], ["Si", 0.166, 0.6658, 0.0533], ["Si", 0.3337, 0.0003, 0.0535], ["Si", 0.1669, 0.1673, 0.0534], ["Si", 0.3326, 0.4991, 0.0527], ["Si", 0.5, 0.8333, 0.0536], ["Si", 0.5002, 0.3343, 0.0526], ["Si", 0.6669, 0.6664, 0.0531], ["Si", 0.8336, 0.0002, 0.0539], ["Si", 0.6668, 0.167, 0.0529], ["Si", 0.8321, 0.4993, 0.0524], ["Si", 0.0001, 0.8331, 0.0533], ["Si", 0.9991, 0.3333, 0.0525], ["C", 0.1667, 0.5, 0.0666], ["C", 0.3333, 0.8333, 0.0666], ["C", 0.1667, 1.0, 0.0666], ["C", 0.3333, 0.3333, 0.0666], ["C", 0.5, 0.6667, 0.0666], ["C", 0.5, 0.1667, 0.0666], ["C", 0.6667, 0.5, 0.0666], ["C", 0.8333, 0.8333, 0.0666], ["C", 0.6667, 1.0, 0.0666], ["C", 0.8333, 0.3333, 0.0666], ["C", 0.0, 0.6667, 0.0666], ["C", 0.0, 0.1667, 0.0666], ["Si", 0.1667, 0.5, 0.1067], ["Si", 0.3333, 0.8333, 0.1067], ["Si", 0.1667, 1.0, 0.1067], ["Si", 0.3333, 0.3333, 0.1067], ["Si", 0.5, 0.6667, 0.1067], ["Si", 0.5, 0.1667, 0.1067], ["Si", 0.6667, 0.5, 0.1067], ["Si", 0.8333, 0.8333, 0.1067], ["Si", 0.6667, 1.0, 0.1067], ["Si", 0.8333, 0.3333, 0.1067], ["Si", 0.0, 0.6667, 0.1067], ["Si", 0.0, 0.1667, 0.1067], ["C", 0.1667, 0.6667, 0.12], ["C", 0.3333, 0.0, 0.12], ["C", 0.1667, 0.1667, 0.12], ["C", 0.3333, 0.5, 0.12], ["C", 0.5, 0.8333, 0.12], ["C", 0.5, 0.3333, 0.12], ["C", 0.6667, 0.6667, 0.12], ["C", 0.8333, 0.0, 0.12], ["C", 0.6667, 0.1667, 0.12], ["C", 0.8333, 0.5, 0.12], ["C", 0.0, 0.8333, 0.12], ["C", 0.0, 0.3333, 0.12], ["Si", 0.1667, 0.6667, 0.16], ["Si", 0.3333, 0.0, 0.16], ["Si", 0.1667, 0.1667, 0.16], ["Si", 0.3333, 0.5, 0.16], ["Si", 0.5, 0.8333, 0.16], ["Si", 0.5, 0.3333, 0.16], ["Si", 0.6667, 0.6667, 0.16], ["Si", 0.8333, 0.0, 0.16], ["Si", 0.6667, 0.1667, 0.16], ["Si", 0.8333, 0.5, 0.16], ["Si", 0.0, 0.8333, 0.16], ["Si", 0.0, 0.3333, 0.16], ["C", 1.0, 0.5, 0.1733], ["C", 0.1667, 0.8333, 0.1733], ["C", 0.0, 0.0, 0.1733], ["C", 0.1667, 0.3333, 0.1733], ["C", 0.3333, 0.6667, 0.1733], ["C", 0.3333, 0.1667, 0.1733], ["C", 0.5, 0.5, 0.1733], ["C", 0.6667, 0.8333, 0.1733], ["C", 0.5, 1.0, 0.1733], ["C", 0.6667, 0.3333, 0.1733], ["C", 0.8333, 0.6667, 0.1733], ["C", 0.8333, 0.1667, 0.1733], ["Si", 1.0, 0.5, 0.2134], ["Si", 0.1667, 0.8333, 0.2134], ["Si", 0.0, 0.0, 0.2134], ["Si", 0.1667, 0.3333, 0.2134], ["Si", 0.3333, 0.6667, 0.2134], ["Si", 0.3333, 0.1667, 0.2134], ["Si", 0.5, 0.5, 0.2134], ["Si", 0.6667, 0.8333, 0.2134], ["Si", 0.5, 1.0, 0.2134], ["Si", 0.6667, 0.3333, 0.2134], ["Si", 0.8333, 0.6667, 0.2134], ["Si", 0.8333, 0.1667, 0.2134], ["C", 0.1667, 0.6667, 0.2267], ["C", 0.3333, 0.0, 0.2267], ["C", 0.1667, 0.1667, 0.2267], ["C", 0.3333, 0.5, 0.2267], ["C", 0.5, 0.8333, 0.2267], ["C", 0.5, 0.3333, 0.2267], ["C", 0.6667, 0.6667, 0.2267], ["C", 0.8333, 0.0, 0.2267], ["C", 0.6667, 0.1667, 0.2267], ["C", 0.8333, 0.5, 0.2267], ["C", 0.0, 0.8333, 0.2267], ["C", 0.0, 0.3333, 0.2267], ["H", 0.1667, 0.6667, 0.2494], ["H", 0.3333, 0.0, 0.2494], ["H", 0.1667, 0.1667, 0.2494], ["H", 0.3333, 0.5, 0.2494], ["H", 0.5, 0.8333, 0.2494], ["H", 0.5, 0.3333, 0.2494], ["H", 0.6667, 0.6667, 0.2494], ["H", 0.8333, 0.0, 0.2494], ["H", 0.6667, 0.1667, 0.2494], ["H", 0.8333, 0.5, 0.2494], ["H", 0.0, 0.8333, 0.2494], ["H", 0.0, 0.3333, 0.2494], ["O", 0.0038, 0.5367, 0.6152], ["O", 0.2424, 0.7114, 0.6826], ["O", 0.3423, 0.7996, 0.7635], ["O", 0.5394, 0.4329, 0.7995], ["O", 0.7975, 0.3936, 0.9054], ["Ga", 0.9527, 0.8048, 0.7873], ["O", 0.9238, 0.2898, 0.7324], ["O", 0.9533, 0.2426, 0.6773], ["O", 0.1875, 0.8991, 0.7097], ["O", 0.1924, 0.9997, 0.87], ["O", 0.5006, 0.995, 0.9656], ["Ga", 0.2299, 0.1284, 0.7984], ["O", 0.3048, 0.1635, 0.6129], ["O", 0.0609, 0.1135, 0.7808], ["Ga", 0.8199, 0.2355, 0.653], ["O", 0.03, 0.856, 0.7516], ["Si", 0.4942, 0.0999, 0.6484], ["Ga", 0.1682, 0.3543, 0.8435], ["Ga", 0.4729, 0.1587, 0.9453], ["O", 0.0079, 0.8194, 0.9206], ["Ga", 0.1604, 0.0295, 0.7342], ["O", 0.1033, 0.1597, 0.7236], ["O", 0.2649, 0.2982, 0.8173], ["O", 0.3066, 0.1322, 0.76], ["O", 0.7122, 0.2528, 0.8256], ["O", 0.6404, 0.3058, 0.9635], ["O", 0.5258, 0.8306, 0.9269], ["O", 0.148, 0.8214, 0.6141], ["Ga", 0.5591, 0.7969, 0.8305], ["Si", 0.8473, 0.5694, 0.6787], ["O", 0.5756, 0.6512, 0.8471], ["O", 0.2315, 0.4375, 0.7663], ["Si", 0.5245, 0.5161, 0.8672], ["Ga", 0.3227, 0.3282, 0.9102], ["O", 0.3465, 0.992, 0.9221], ["O", 0.0036, 0.0059, 0.9664], ["Ga", 0.2523, 0.6086, 0.7505], ["O", 0.5999, 0.5614, 0.8988], ["O", 0.8676, 0.6242, 0.7107], ["Ga", 0.5693, 0.307, 0.8254], ["O", 0.8735, 0.1921, 0.7796], ["O", 0.637, 0.8019, 0.6164], ["O", 0.1606, 0.5033, 0.8692], ["Ga", 0.0043, 0.4174, 0.702], ["Si", 0.2409, 0.6395, 0.845], ["O", 0.6845, 0.1121, 0.9228], ["O", 0.1935, 0.4366, 0.6976], ["O", 0.1284, 0.6962, 0.8392], ["O", 0.6554, 0.6317, 0.7544], ["Si", 0.8109, 0.2483, 0.9054], ["Ga", 0.116, 0.2402, 0.6877], ["Ga", 0.0399, 0.722, 0.7279], ["Ga", 0.1579, 0.8738, 0.8436], ["Ga", 0.3474, 0.6224, 0.6902], ["O", 0.4667, 0.2793, 0.915], ["Ga", 0.6968, 0.5084, 0.7739], ["O", 0.6377, 0.1176, 0.6632], ["O", 0.821, 0.1258, 0.965], ["O", 0.8691, 0.4249, 0.6771], ["Ga", 0.0133, 0.1648, 0.9415], ["O", 0.593, 0.4075, 0.8589], ["O", 0.4146, 0.6856, 0.7264], ["Ga", 0.8879, 0.0587, 0.8012], ["O", 0.3382, 0.6798, 0.9658], ["O", 0.1808, 0.8274, 0.9662], ["O", 0.8311, 0.9765, 0.9245], ["Ga", 0.6425, 0.4124, 0.9007], ["O", 0.9933, 0.5154, 0.9638], ["O", 0.4922, 0.0379, 0.6158], ["O", 0.5668, 0.0563, 0.756], ["Ga", 0.3774, 0.4789, 0.7971], ["Ga", 0.345, 0.8354, 0.9408], ["Ga", 0.0294, 0.6808, 0.9441], ["O", 0.1533, 0.1533, 0.9156], ["O", 0.6779, 0.8444, 0.9662], ["Ga", 0.4616, 0.6403, 0.9427], ["O", 0.6999, 0.5454, 0.6653], ["Si", 0.167, 0.1656, 0.6279], ["O", 0.4795, 0.2408, 0.6544], ["O", 0.6609, 0.3233, 0.7625], ["O", 0.4, 0.7813, 0.848], ["Si", 0.4936, 0.6618, 0.6301], ["O", 0.347, 0.3983, 0.8707], ["O", 0.3532, 0.6573, 0.6149], ["O", 0.4524, 0.932, 0.7112], ["O", 0.5082, 0.526, 0.9638], ["O", 0.9869, 0.6911, 0.6602], ["O", 0.8449, 0.1933, 0.6168], ["Si", 0.789, 0.1721, 0.8402], ["O", 0.9823, 0.3044, 0.9153], ["Si", 0.0027, 0.6827, 0.6269], ["O", 0.8037, 0.8578, 0.7898], ["Si", 0.4823, 0.8731, 0.7414], ["O", 0.1729, 0.6758, 0.9196], ["Ga", 0.18, 0.9886, 0.9085], ["O", 0.1028, 0.932, 0.8115], ["O", 0.4759, 0.6414, 0.6631], ["Ga", 0.0546, 0.254, 0.7559], ["O", 0.8493, 0.6843, 0.9637], ["O", 0.8757, 0.6135, 0.7888], ["O", 0.3123, 0.4925, 0.9205], ["O", 0.7173, 0.9968, 0.8278], ["O", 0.2518, 0.5304, 0.8212], ["Ga", 0.8799, 0.85, 0.9431], ["Ga", 0.1461, 0.4975, 0.9099], ["O", 0.9642, 0.2159, 0.8334], ["Si", 0.6878, 0.9772, 0.9414], ["O", 0.3274, 0.1596, 0.9662], ["Ga", 0.7586, 0.2193, 0.7548], ["O", 0.4167, 0.1396, 0.8089], ["O", 0.506, 0.5158, 0.6163], ["O", 0.7853, 0.1822, 0.8738], ["O", 0.8586, 0.6778, 0.613], ["O", 0.3491, 0.9729, 0.663], ["O", 0.6373, 0.8769, 0.7503], ["O", 0.5173, 0.6949, 0.7942], ["O", 0.1438, 0.314, 0.9644], ["O", 0.1715, 0.3125, 0.6148], ["Ga", 0.4803, 0.1519, 0.771], ["O", 0.684, 0.3624, 0.6139], ["Ga", 0.5899, 0.4146, 0.6397], ["Si", 0.6514, 0.7616, 0.77], ["Si", 0.3109, 0.8788, 0.691], ["O", 0.0221, 0.0246, 0.6147], ["O", 0.1781, 0.1657, 0.6613], ["O", 0.0855, 0.5781, 0.7318]]}, "structure_after_r2scan": {"lattice_angstrom": [[9.228, 5.328, 0.0], [-9.228, 5.328, 0.0], [0.0, 0.0, 47.202]], "sites_fractional": [["Si", 0.0013, 0.5051, 0.5806], ["Si", 0.1671, 0.8354, 0.5797], ["Si", 0.0018, 0.0028, 0.5802], ["Si", 0.1673, 0.3322, 0.5804], ["Si", 0.3358, 0.6677, 0.5805], ["Si", 0.3293, 0.1665, 0.5788], ["Si", 0.5012, 0.5001, 0.5797], ["Si", 0.6637, 0.8322, 0.5819], ["Si", 0.5007, 0.0095, 0.5823], ["Si", 0.6717, 0.339, 0.5802], ["Si", 0.8366, 0.6696, 0.5789], ["Si", 0.8351, 0.1726, 0.5831], ["C", 0.1702, 0.6688, 0.5674], ["C", 0.3332, 0.0015, 0.5673], ["C", 0.165, 0.168, 0.5654], ["C", 0.3345, 0.5001, 0.5674], ["C", 0.5007, 0.839, 0.5687], ["C", 0.5004, 0.334, 0.5676], ["C", 0.6674, 0.6679, 0.5675], ["C", 0.8315, 0.001, 0.5696], ["C", 0.6691, 0.1702, 0.568], ["C", 0.8359, 0.5032, 0.566], ["C", 0.0014, 0.8372, 0.5664], ["C", 0.0021, 0.3372, 0.5686], ["Si", 0.1675, 0.6669, 0.5273], ["Si", 0.3332, 0.9998, 0.5273], ["Si", 0.166, 0.1667, 0.5265], ["Si", 0.3332, 0.4995, 0.5272], ["Si", 0.5002, 0.8351, 0.528], ["Si", 0.5001, 0.3336, 0.5272], ["Si", 0.6669, 0.667, 0.5272], ["Si", 0.8324, 0.0001, 0.5282], ["Si", 0.6673, 0.1671, 0.5279], ["Si", 0.8339, 0.5002, 0.5268], ["Si", 0.0004, 0.8344, 0.5269], ["Si", 0.0001, 0.3341, 0.5279], ["C", 0.1667, 0.5, 0.514], ["C", 0.3333, 0.8333, 0.514], ["C", 0.1667, 1.0, 0.514], ["C", 0.3333, 0.3333, 0.514], ["C", 0.5, 0.6667, 0.514], ["C", 0.5, 0.1667, 0.514], ["C", 0.6667, 0.5, 0.514], ["C", 0.8333, 0.8333, 0.514], ["C", 0.6667, 1.0, 0.514], ["C", 0.8333, 0.3333, 0.514], ["C", 0.0, 0.6667, 0.514], ["C", 0.0, 0.1667, 0.514], ["Si", 0.1667, 0.5, 0.4739], ["Si", 0.3333, 0.8333, 0.4739], ["Si", 0.1667, 1.0, 0.4739], ["Si", 0.3333, 0.3333, 0.4739], ["Si", 0.5, 0.6667, 0.4739], ["Si", 0.5, 0.1667, 0.4739], ["Si", 0.6667, 0.5, 0.4739], ["Si", 0.8333, 0.8333, 0.4739], ["Si", 0.6667, 1.0, 0.4739], ["Si", 0.8333, 0.3333, 0.4739], ["Si", 0.0, 0.6667, 0.4739], ["Si", 0.0, 0.1667, 0.4739], ["C", 0.1667, 0.6667, 0.4605], ["C", 0.3333, 0.0, 0.4605], ["C", 0.1667, 0.1667, 0.4605], ["C", 0.3333, 0.5, 0.4605], ["C", 0.5, 0.8333, 0.4605], ["C", 0.5, 0.3333, 0.4605], ["C", 0.6667, 0.6667, 0.4605], ["C", 0.8333, 0.0, 0.4605], ["C", 0.6667, 0.1667, 0.4605], ["C", 0.8333, 0.5, 0.4605], ["C", 0.0, 0.8333, 0.4605], ["C", 0.0, 0.3333, 0.4605], ["Si", 0.1667, 0.6667, 0.4205], ["Si", 0.3333, 0.0, 0.4205], ["Si", 0.1667, 0.1667, 0.4205], ["Si", 0.3333, 0.5, 0.4205], ["Si", 0.5, 0.8333, 0.4205], ["Si", 0.5, 0.3333, 0.4205], ["Si", 0.6667, 0.6667, 0.4205], ["Si", 0.8333, 0.0, 0.4205], ["Si", 0.6667, 0.1667, 0.4205], ["Si", 0.8333, 0.5, 0.4205], ["Si", 0.0, 0.8333, 0.4205], ["Si", 0.0, 0.3333, 0.4205], ["C", 1.0, 0.5, 0.4073], ["C", 0.1667, 0.8333, 0.4073], ["C", 0.0, 0.0, 0.4073], ["C", 0.1667, 0.3333, 0.4073], ["C", 0.3333, 0.6667, 0.4073], ["C", 0.3333, 0.1667, 0.4073], ["C", 0.5, 0.5, 0.4073], ["C", 0.6667, 0.8333, 0.4073], ["C", 0.5, 1.0, 0.4073], ["C", 0.6667, 0.3333, 0.4073], ["C", 0.8333, 0.6667, 0.4073], ["C", 0.8333, 0.1667, 0.4073], ["Si", 1.0, 0.5, 0.3672], ["Si", 0.1667, 0.8333, 0.3672], ["Si", 0.0, 0.0, 0.3672], ["Si", 0.1667, 0.3333, 0.3672], ["Si", 0.3333, 0.6667, 0.3672], ["Si", 0.3333, 0.1667, 0.3672], ["Si", 0.5, 0.5, 0.3672], ["Si", 0.6667, 0.8333, 0.3672], ["Si", 0.5, 1.0, 0.3672], ["Si", 0.6667, 0.3333, 0.3672], ["Si", 0.8333, 0.6667, 0.3672], ["Si", 0.8333, 0.1667, 0.3672], ["C", 0.1667, 0.6667, 0.3538], ["C", 0.3333, 0.0, 0.3538], ["C", 0.1667, 0.1667, 0.3538], ["C", 0.3333, 0.5, 0.3538], ["C", 0.5, 0.8333, 0.3538], ["C", 0.5, 0.3333, 0.3538], ["C", 0.6667, 0.6667, 0.3538], ["C", 0.8333, 0.0, 0.3538], ["C", 0.6667, 0.1667, 0.3538], ["C", 0.8333, 0.5, 0.3538], ["C", 0.0, 0.8333, 0.3538], ["C", 0.0, 0.3333, 0.3538], ["H", 0.1667, 0.6667, 0.3312], ["H", 0.3333, 0.0, 0.3312], ["H", 0.1667, 0.1667, 0.3312], ["H", 0.3333, 0.5, 0.3312], ["H", 0.5, 0.8333, 0.3312], ["H", 0.5, 0.3333, 0.3312], ["H", 0.6667, 0.6667, 0.3312], ["H", 0.8333, 0.0, 0.3312], ["H", 0.6667, 0.1667, 0.3312], ["H", 0.8333, 0.5, 0.3312], ["H", 0.0, 0.8333, 0.3312], ["H", 0.0, 0.3333, 0.3312], ["Si", 0.9957, 0.4987, 0.9984], ["Si", 0.1694, 0.832, 0.0011], ["Si", 0.0013, 0.9996, 0.0017], ["Si", 0.1608, 0.3281, 0.9987], ["Si", 0.3302, 0.6648, 0.0011], ["Si", 0.33, 0.1653, 0.0004], ["Si", 0.4991, 0.5011, 0.9986], ["Si", 0.668, 0.8336, 0.0019], ["Si", 0.4987, 0.9972, 0.0013], ["Si", 0.6597, 0.3268, 0.9978], ["Si", 0.8326, 0.6658, 0.9996], ["Si", 0.8289, 0.1587, 0.9998], ["C", 0.1637, 0.6629, 0.0137], ["C", 0.3333, 0.9992, 0.0139], ["C", 0.1652, 0.1661, 0.0139], ["C", 0.3299, 0.4967, 0.0122], ["C", 0.4992, 0.8311, 0.0139], ["C", 0.4983, 0.334, 0.0125], ["C", 0.6667, 0.6659, 0.0129], ["C", 0.8338, 0.998, 0.0146], ["C", 0.6656, 0.1642, 0.013], ["C", 0.8282, 0.4965, 0.0117], ["C", 0.0005, 0.8313, 0.0131], ["C", 0.995, 0.3307, 0.0118], ["Si", 0.1659, 0.6655, 0.0534], ["Si", 0.3335, 1.0, 0.0536], ["Si", 0.1667, 0.1671, 0.0535], ["Si", 0.3323, 0.4987, 0.0528], ["Si", 0.4999, 0.8331, 0.0537], ["Si", 0.5, 0.334, 0.0527], ["Si", 0.6668, 0.6661, 0.0532], ["Si", 0.8335, 0.9999, 0.0539], ["Si", 0.6668, 0.1667, 0.0531], ["Si", 0.8319, 0.499, 0.0525], ["Si", 0.0001, 0.8328, 0.0534], ["Si", 0.9988, 0.333, 0.0526], ["C", 0.1667, 0.5, 0.0666], ["C", 0.3333, 0.8333, 0.0666], ["C", 0.1667, 1.0, 0.0666], ["C", 0.3333, 0.3333, 0.0666], ["C", 0.5, 0.6667, 0.0666], ["C", 0.5, 0.1667, 0.0666], ["C", 0.6667, 0.5, 0.0666], ["C", 0.8333, 0.8333, 0.0666], ["C", 0.6667, 1.0, 0.0666], ["C", 0.8333, 0.3333, 0.0666], ["C", 0.0, 0.6667, 0.0666], ["C", 0.0, 0.1667, 0.0666], ["Si", 0.1667, 0.5, 0.1067], ["Si", 0.3333, 0.8333, 0.1067], ["Si", 0.1667, 1.0, 0.1067], ["Si", 0.3333, 0.3333, 0.1067], ["Si", 0.5, 0.6667, 0.1067], ["Si", 0.5, 0.1667, 0.1067], ["Si", 0.6667, 0.5, 0.1067], ["Si", 0.8333, 0.8333, 0.1067], ["Si", 0.6667, 1.0, 0.1067], ["Si", 0.8333, 0.3333, 0.1067], ["Si", 0.0, 0.6667, 0.1067], ["Si", 0.0, 0.1667, 0.1067], ["C", 0.1667, 0.6667, 0.12], ["C", 0.3333, 0.0, 0.12], ["C", 0.1667, 0.1667, 0.12], ["C", 0.3333, 0.5, 0.12], ["C", 0.5, 0.8333, 0.12], ["C", 0.5, 0.3333, 0.12], ["C", 0.6667, 0.6667, 0.12], ["C", 0.8333, 0.0, 0.12], ["C", 0.6667, 0.1667, 0.12], ["C", 0.8333, 0.5, 0.12], ["C", 0.0, 0.8333, 0.12], ["C", 0.0, 0.3333, 0.12], ["Si", 0.1667, 0.6667, 0.16], ["Si", 0.3333, 0.0, 0.16], ["Si", 0.1667, 0.1667, 0.16], ["Si", 0.3333, 0.5, 0.16], ["Si", 0.5, 0.8333, 0.16], ["Si", 0.5, 0.3333, 0.16], ["Si", 0.6667, 0.6667, 0.16], ["Si", 0.8333, 0.0, 0.16], ["Si", 0.6667, 0.1667, 0.16], ["Si", 0.8333, 0.5, 0.16], ["Si", 0.0, 0.8333, 0.16], ["Si", 0.0, 0.3333, 0.16], ["C", 1.0, 0.5, 0.1733], ["C", 0.1667, 0.8333, 0.1733], ["C", 0.0, 0.0, 0.1733], ["C", 0.1667, 0.3333, 0.1733], ["C", 0.3333, 0.6667, 0.1733], ["C", 0.3333, 0.1667, 0.1733], ["C", 0.5, 0.5, 0.1733], ["C", 0.6667, 0.8333, 0.1733], ["C", 0.5, 1.0, 0.1733], ["C", 0.6667, 0.3333, 0.1733], ["C", 0.8333, 0.6667, 0.1733], ["C", 0.8333, 0.1667, 0.1733], ["Si", 1.0, 0.5, 0.2134], ["Si", 0.1667, 0.8333, 0.2134], ["Si", 0.0, 0.0, 0.2134], ["Si", 0.1667, 0.3333, 0.2134], ["Si", 0.3333, 0.6667, 0.2134], ["Si", 0.3333, 0.1667, 0.2134], ["Si", 0.5, 0.5, 0.2134], ["Si", 0.6667, 0.8333, 0.2134], ["Si", 0.5, 1.0, 0.2134], ["Si", 0.6667, 0.3333, 0.2134], ["Si", 0.8333, 0.6667, 0.2134], ["Si", 0.8333, 0.1667, 0.2134], ["C", 0.1667, 0.6667, 0.2267], ["C", 0.3333, 0.0, 0.2267], ["C", 0.1667, 0.1667, 0.2267], ["C", 0.3333, 0.5, 0.2267], ["C", 0.5, 0.8333, 0.2267], ["C", 0.5, 0.3333, 0.2267], ["C", 0.6667, 0.6667, 0.2267], ["C", 0.8333, 0.0, 0.2267], ["C", 0.6667, 0.1667, 0.2267], ["C", 0.8333, 0.5, 0.2267], ["C", 0.0, 0.8333, 0.2267], ["C", 0.0, 0.3333, 0.2267], ["H", 0.1667, 0.6667, 0.2494], ["H", 0.3333, 0.0, 0.2494], ["H", 0.1667, 0.1667, 0.2494], ["H", 0.3333, 0.5, 0.2494], ["H", 0.5, 0.8333, 0.2494], ["H", 0.5, 0.3333, 0.2494], ["H", 0.6667, 0.6667, 0.2494], ["H", 0.8333, 0.0, 0.2494], ["H", 0.6667, 0.1667, 0.2494], ["H", 0.8333, 0.5, 0.2494], ["H", 0.0, 0.8333, 0.2494], ["H", 0.0, 0.3333, 0.2494], ["O", 0.0026, 0.5331, 0.6153], ["O", 0.2464, 0.7033, 0.6843], ["O", 0.3477, 0.7837, 0.7648], ["O", 0.542, 0.4177, 0.8007], ["O", 0.7984, 0.3865, 0.905], ["Ga", 0.958, 0.789, 0.7884], ["O", 0.928, 0.2776, 0.7342], ["O", 0.9507, 0.2279, 0.6792], ["O", 0.1954, 0.8913, 0.711], ["O", 0.1898, 0.9873, 0.8709], ["O", 0.4989, 0.9923, 0.9659], ["Ga", 0.2334, 0.1134, 0.7997], ["O", 0.3075, 0.1638, 0.613], ["O", 0.0651, 0.0993, 0.7821], ["Ga", 0.8263, 0.2301, 0.6531], ["O", 0.0361, 0.8415, 0.7529], ["Si", 0.4988, 0.0959, 0.6486], ["Ga", 0.1731, 0.3407, 0.8451], ["Ga", 0.4704, 0.1528, 0.9466], ["O", 0.0066, 0.8159, 0.921], ["Ga", 0.1639, 0.0171, 0.7355], ["O", 0.1079, 0.1484, 0.7248], ["O", 0.2683, 0.2833, 0.8186], ["O", 0.3104, 0.1174, 0.7614], ["O", 0.7156, 0.2375, 0.8265], ["O", 0.6391, 0.3023, 0.9637], ["O", 0.525, 0.8277, 0.9273], ["O", 0.1468, 0.818, 0.6144], ["Ga", 0.5611, 0.7823, 0.8318], ["Si", 0.8515, 0.5607, 0.679], ["O", 0.5766, 0.6335, 0.8469], ["O", 0.2364, 0.4232, 0.7674], ["Si", 0.5231, 0.4999, 0.8677], ["Ga", 0.3224, 0.3237, 0.9124], ["O", 0.3455, 0.9877, 0.9224], ["O", 0.0018, 0.0015, 0.9666], ["Ga", 0.2559, 0.5936, 0.7512], ["O", 0.6003, 0.5507, 0.8989], ["O", 0.874, 0.6153, 0.7113], ["Ga", 0.5718, 0.291, 0.8266], ["O", 0.878, 0.1764, 0.7811], ["O", 0.6366, 0.7982, 0.6166], ["O", 0.1592, 0.4903, 0.8702], ["Ga", 0.0047, 0.4036, 0.7033], ["Si", 0.2424, 0.6242, 0.8461], ["O", 0.6833, 0.1076, 0.9232], ["O", 0.1952, 0.4251, 0.6989], ["O", 0.1335, 0.6846, 0.8397], ["O", 0.66, 0.6168, 0.7559], ["Si", 0.8121, 0.2415, 0.9061], ["Ga", 0.1159, 0.2278, 0.6886], ["Ga", 0.0471, 0.7112, 0.7279], ["Ga", 0.1608, 0.8603, 0.8453], ["Ga", 0.349, 0.6105, 0.6905], ["O", 0.4645, 0.2722, 0.9161], ["Ga", 0.7, 0.4923, 0.7753], ["O", 0.6436, 0.1168, 0.6636], ["O", 0.8198, 0.1221, 0.9652], ["O", 0.877, 0.4182, 0.6778], ["Ga", 0.0123, 0.1597, 0.9426], ["O", 0.5882, 0.3884, 0.8599], ["O", 0.4175, 0.6719, 0.727], ["Ga", 0.8924, 0.0434, 0.8027], ["O", 0.3367, 0.6766, 0.966], ["O", 0.1795, 0.8243, 0.9663], ["O", 0.8293, 0.9714, 0.9248], ["Ga", 0.6414, 0.402, 0.9022], ["O", 0.9924, 0.5117, 0.9639], ["O", 0.4937, 0.0329, 0.6162], ["O", 0.5717, 0.0397, 0.7582], ["Ga", 0.3794, 0.4641, 0.7983], ["Ga", 0.3437, 0.8317, 0.9414], ["Ga", 0.0281, 0.6773, 0.9447], ["O", 0.1519, 0.1487, 0.9161], ["O", 0.6759, 0.841, 0.9665], ["Ga", 0.4619, 0.6389, 0.9437], ["O", 0.7003, 0.5308, 0.6667], ["Si", 0.1685, 0.1636, 0.6277], ["O", 0.4809, 0.2346, 0.6552], ["O", 0.6646, 0.3075, 0.7643], ["O", 0.4025, 0.7643, 0.8499], ["Si", 0.4937, 0.6576, 0.6299], ["O", 0.3452, 0.3859, 0.8718], ["O", 0.3532, 0.6538, 0.6152], ["O", 0.4588, 0.9219, 0.7129], ["O", 0.5071, 0.5223, 0.964], ["O", 0.9879, 0.6843, 0.6605], ["O", 0.8462, 0.1873, 0.6171], ["Si", 0.794, 0.1583, 0.8415], ["O", 0.9823, 0.2986, 0.9164], ["Si", 0.0018, 0.6788, 0.6269], ["O", 0.8091, 0.8437, 0.7908], ["Si", 0.4865, 0.8575, 0.7425], ["O", 0.1707, 0.6706, 0.9198], ["Ga", 0.1785, 0.9842, 0.9095], ["O", 0.1064, 0.9172, 0.8128], ["O", 0.4771, 0.6357, 0.6631], ["Ga", 0.0588, 0.2397, 0.7572], ["O", 0.8475, 0.6808, 0.9639], ["O", 0.8766, 0.5975, 0.7912], ["O", 0.3148, 0.491, 0.9207], ["O", 0.7212, 0.9818, 0.8295], ["O", 0.2557, 0.5155, 0.8226], ["Ga", 0.8779, 0.8453, 0.9435], ["Ga", 0.1454, 0.4918, 0.9114], ["O", 0.9687, 0.2008, 0.8348], ["Si", 0.6876, 0.9734, 0.9418], ["O", 0.3248, 0.1568, 0.9664], ["Ga", 0.7628, 0.2037, 0.7566], ["O", 0.4199, 0.1237, 0.8101], ["O", 0.5068, 0.5122, 0.6166], ["O", 0.7896, 0.1715, 0.8748], ["O", 0.8575, 0.6743, 0.6134], ["O", 0.3586, 0.9669, 0.6644], ["O", 0.6411, 0.8608, 0.7513], ["O", 0.5219, 0.6816, 0.7953], ["O", 0.1446, 0.3118, 0.9645], ["O", 0.1715, 0.3102, 0.6151], ["Ga", 0.4833, 0.1354, 0.7721], ["O", 0.6828, 0.3565, 0.6142], ["Ga", 0.5896, 0.4083, 0.6397], ["Si", 0.6561, 0.7472, 0.7713], ["Si", 0.3193, 0.8718, 0.6921], ["O", 0.0242, 0.0221, 0.6148], ["O", 0.1799, 0.1617, 0.6612], ["O", 0.0879, 0.5647, 0.7333]]}, "definitions": "The barrier for holes is the channel's valence edge less the insulator's, and that for electrons is the insulator's conduction edge less the channel's. By our own rule, the glass's valence edge passes over one filled level for every 20 anions, which in oxides usually puts it 0.2 to 0.7 eV under the highest, and with nitrogen can put it further. Its conduction edge passes over up to as many empty levels that are spread over fewer than ten atoms.", "run_times": ["r²SCAN and HSE06 on the channel's crystal (8 atoms): 8 s on 16 vCPUs (Intel Xeon).", "melt, quench and vibrations of the glass with PET-MAD, 6 runs (122 atoms): 1,129 to 1,487 s each on 4 vCPUs (Intel Xeon).", "r²SCAN relaxation of the glass in the DFT code, 6 runs (122 atoms): 143 to 1,063 s each on 16 vCPUs (AMD EPYC, Intel Xeon).", "levels of the glass in the DFT code, once with HSE06 and twice with dielectric-dependent PBE0, 6 runs (122 atoms): 358 to 1,308 s each on 16 vCPUs (AMD EPYC, Intel Xeon).", "melt and quench of the insulator on the channel with PET-MAD, 10 runs (294 atoms): 701 to 1,653 s each on 16 vCPUs (AMD EPYC, Intel Xeon).", "r²SCAN relaxation of the stack in the DFT code, 10 runs (390 atoms): 196 to 499 s each on 16 vCPUs (AMD EPYC, Intel Xeon)."]}